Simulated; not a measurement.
{"formula": "Ca2PdZn", "space_group": "P4/mmm", "property": "Bader charges", "method": {"name": "r²SCAN, with Bader's analysis of the density", "program": "our DFT code", "known_error": "In our tests on over 100 crystals, our DFT code's and VASP's mean charges of an element differed by 0.01 e in the median, and by about 0.3 e at most, in perchlorates, where our DFT code's match a calculation with all the electrons."}, "notes": ["A Bader charge is not an oxidation state: in a salt it's usually smaller, and in an alloy it also counts how the atoms share the space.", "Our own script averages the atoms' charges, and gives any maximum of the density on a bond between two like atoms of a non-metal or metalloid to those atoms.", "Electrons between the atoms, as in an electride, count as an atom's unless the density has a maximum there."], "caution": "The crystal's structure or ground state is in some doubt; see the notes after the results.", "structure": {"cell": {"a": 5.013, "c": 3.628}, "sites": [["Ca", "2e", 0, 0.5, 0.5], ["Pd", "1a", 0, 0, 0], ["Zn", "1c", 0.5, 0.5, 0]], "relaxed_in": "r²SCAN", "starting_structure": "a calculated one from the Alexandria database"}, "values": {"mean_charges_e": {"Ca": 1.31, "Pd": -1.53, "Zn": -1.08}, "mean_basin_volumes_Å3": {"Ca": 14.4, "Pd": 33.0, "Zn": 29.3}}, "ground_state": {"method": "r²SCAN", "program": "our DFT code", "energy_above_hull_meV_per_atom": 97, "magnetic_order": "none"}, "notes_on_the_results": {"notes": ["The remaining notes are on the crystal's structure and ground state.", "Another structure of this formula, one from OQMD in space group P2_1/m, lies 96 meV per atom below the crystal."]}, "run_times": {"this_property": ["Our DFT code, r²SCAN single point with Bader charges (4 atoms, 2,304 k-points): 23 s on 4 vCPUs (Intel Xeon)."]}}